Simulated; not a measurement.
{"formula": "TiNbO4", "space_group": "C2/m", "property": "magnetic ordering temperature, exchange couplings and magnons", "method": {"name": "r²SCAN+U (U = 1.4 eV on Ti) fit to collinear orders' energies, with a classical Monte Carlo", "program": "The DFT code and UppASD 6.0.2", "known_error": "On oxides and fluorides with a U it was mostly too low, and came within a quarter of the measured ordering temperature for 7 of 9 in our first test but only 1 of 11 in a second, where it gave 0.1 to 2 times the measured one, and it was far too high for a ferromagnetic iodide."}, "notes": ["These values belong to the calculated collinear order, which may well not be the real one, and another order would have others.", "The couplings are from the energies of collinear orders, with the relaxed crystal held. 19 runs were made, in cells of up to 24 atoms. The k-meshes have 60 to 135 points.", "The Curie–Weiss temperature is much rougher than an ordering temperature, and can have the wrong sign where couplings compete.", "A coupling's neighbours are the number of such pairs that an atom of its first site has, on average.", "With the same couplings, quantum spins S would have mean-field and Curie–Weiss temperatures (S + 1)/S times as large as these classical ones.", "With a U the couplings and magnons may still be too strong. Classical spins order too low, which can hide that in the temperature.", "The remaining notes are on the crystal's structure and ground state.", "r²SCAN+U can choose the wrong magnetic order, or give one to a crystal that really has none.", "A U can give moments to a compound with one d electron that really has none, as it does the metal SrVO₃, and VO₂, whose ions really pair."], "caution": "Some of these results are doubtful; see the notes after them.", "values": {"neel_temperature_K": null, "mean_field_temperature_K": null, "curie_weiss_temperature_K": -92, "model_keeps_the_order": null, "magnon_bandwidth_meV": null, "mean_spins_with_what_they_induce_μB": {"Ti": 1.0}, "chief_couplings": [{"pair": "Ti–Ti", "distance_Å": 3.21, "neighbours": 2, "spins": "half opposed", "J_meV": -2.1}, {"pair": "Ti–Ti", "distance_Å": 3.92, "neighbours": 2, "spins": "opposed", "J_meV": -9.2}, {"pair": "Ti–Ti", "distance_Å": 4.98, "neighbours": 2, "spins": "half opposed", "J_meV": -0.7}, {"pair": "Ti–Ti", "distance_Å": 5.54, "neighbours": 1, "spins": "parallel", "J_meV": 0.44}, {"pair": "Ti–Ti", "distance_Å": 6.7, "neighbours": 2, "spins": "parallel", "J_meV": 0.11}, {"pair": "Ti–Ti", "distance_Å": 6.79, "neighbours": 2, "spins": "opposed", "J_meV": -0.29}]}, "structure": {"cell": {"a": 12.516, "b": 3.92, "c": 6.696, "beta": 106.3}, "sites": [["Ti", "4i", 0.202, 0, 0.3055], ["Nb", "4i", 0.1031, 0, 0.7236], ["O", "4i", 0.0536, 0, 0.362], ["O", "4i", 0.1375, 0, 0.0056], ["O", "4i", 0.2524, 0, 0.6403], ["O", "4i", 0.3688, 0, 0.3023]], "relaxed_in": "r²SCAN+U (U = 1.4 eV on Ti)", "starting_structure": "a calculated one from the Alexandria database"}, "ground_state": {"method": "r²SCAN+U", "program": "dft", "energy_above_hull_meV_per_atom": 0, "magnetic_order": "antiferromagnetic"}, "notes_on_the_results": {"notes": ["They are fitted to E = −Σ J e·e over pairs of unit vectors, so a positive J favours parallel spins. There are 9 couplings, out to 7.2 Å, which take in those of longer bonds. Of the couplings, 3 are too small to tell from none, and taken as none. The fit has no separate term for one bond within that reach. The fit misses the energies by 0.12 meV per spin, where those energies span 22 meV per spin. With only 7 of the couplings it misses by 0.35, so the others may be standing in for something else, and the results are rough.", "All of one atom's couplings add up to: Ti +19.6 meV. In such a sum each counts as positive where it favours this order. In the model, parallel spins lie 22 meV per spin above this order, with the structure held.", "Cooled in UppASD, the model ends in a spiral or canted state, 0.10 meV per spin below this order. That gain is 1.0% of the cooled state's energy. In that state the Ti–Ti pairs at 3.21 Å that are parallel in this order have a mean cosine of −0.02, and the Ti–Ti pairs at 3.21 Å that are opposed in this order have a mean cosine of −0.12. The gain is under twice what the fit misses its own energies by, so it doesn't show which state is really lower.", "In a classical Monte Carlo (UppASD) the cooled state orders at 20 K, against 76 K in mean field. Since that state isn't the collinear order that was calculated, neither of its temperatures is given as a value. In two directions or three the order has next to no stiffness against a slow twist, since its couplings are weak there, or cancel. The Monte Carlo's figure then rests on what little holds the order together, and on the shape of the sample that was simulated, so it isn't given as a value. Whether and where the real crystal orders would also depend on quantum fluctuations and on the anisotropy, which is left out."]}, "run_times": {"this_property": ["r²SCAN+U single point, 17 runs (24 atoms, spin-polarised): from 15 s (60 k-points) to 49 s (80 k-points) on 16 vCPUs (AMD EPYC), summing to 6.9 min.", "r²SCAN+U single point, 2 runs (12 atoms, 135 k-points, spin-polarised): 35 to 66 s each on 4 vCPUs (AMD EPYC).", "UppASD, classical Heisenberg Monte Carlo temperature scan with the model's ground state (4 spins and 22 couplings per cell, supercells of some thousands of spins): 28 s on 16 vCPUs (Intel Xeon).", "Together these used 2.1 vCPU-hours."]}}